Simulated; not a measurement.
{"formula": "BaCF", "space_group": "C2/m", "property": "band gap", "method": {"name": "HSE06, without phonons or spin–orbit coupling, but for the values that name the coupling", "program": "dft"}, "notes": ["Coordinates of k are in the reciprocal axes of the conventional cell."], "structure": {"cell": {"a": 7.715, "b": 4.382, "c": 7.659, "beta": 94.78}, "sites": [["Ba", "4i", 0.1488, 0, 0.2665], ["C", "4i", 0.4602, 0, 0.068], ["F", "4i", 0.176, 0, 0.6139]], "relaxed_in": "r²SCAN", "starting_structure": "a calculated one from the Alexandria database"}, "values": {"band_gap_eV": 4.59, "gap_type": "indirect", "valence_top_at": "zone-boundary point k = (1, 0, −0.5)", "conduction_bottom_at": "zone-boundary point k = (0.5, 0.5, 0)", "least_direct_gap_eV": 4.76, "least_direct_gap_at": "zone-boundary point k = (0.5, 0.5, 0)", "band_gap_with_spin_orbit_eV": 4.59}, "ground_state": {"method": "r²SCAN", "program": "dft", "energy_above_hull_meV_per_atom": 28, "band_gap_eV": 3.58, "magnetic_order": "none"}, "notes_on_the_results": {"notes": ["Spin–orbit coupling doesn't change the gap in r²SCAN on this structure, and so is taken not to change HSE06's."], "on_the_method": {"known_error": "In our tests on ten ionic halides to which it gave 4 to 6 eV, HSE06 was 1.1 to 2.6 eV narrower than the measured band gap."}}, "run_times": {"this_property": ["HSE06 single point with band energies (6 atoms, 50 k-points, bands at 4 k-points): 9 s on 16 vCPUs (AMD EPYC).", "r²SCAN+SOC single point with band energies (6 atoms, 72 k-points, with a search for the band edges over many further k-points): 7 s on 16 vCPUs (AMD EPYC).", "Together these used 4.3 vCPU-minutes.", "Of these, the runs added for a study of the band edges with spin–orbit coupling (methods run: r²SCAN+SOC) used 1.9 vCPU-minutes.", "A calculation may also rest on runs that weren't added for it."]}}